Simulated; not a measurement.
{"formula": "LaNiCuGa5", "space_group": "Imm2", "property": "Bader charges", "method": {"name": "r²SCAN, with Bader's analysis of the density", "program": "our DFT code", "known_error": "In our tests on over 100 crystals, our DFT code's and VASP's mean charges of an element differed by 0.01 e in the median, and by about 0.3 e at most, in perchlorates, where our DFT code's match a calculation with all the electrons."}, "notes": ["A Bader charge is not an oxidation state: in a salt it's usually smaller, and in an alloy it also counts how the atoms share the space.", "Our own script averages the atoms' charges, and gives any maximum of the density on a bond between two like atoms of a non-metal or metalloid to those atoms.", "Electrons between the atoms, as in an electride, count as an atom's unless the density has a maximum there."], "values": {"mean_charges_e": {"La": 1.5, "Ni": -0.66, "Cu": -0.55, "Ga": -0.06}, "mean_basin_volumes_Å3": {"La": 22.4, "Ni": 14.9, "Cu": 15.1, "Ga": 16.9}}, "structure": {"cell": {"a": 4.042, "b": 6.961, "c": 9.719}, "sites": [["La", "2a", 0, 0, 0], ["Ni", "2b", 0, 0.5, 0.2345], ["Cu", "2b", 0, 0.5, 0.7582], ["Ga", "2b", 0, 0.5, -0.0008], ["Ga", "4d", 0, 0.1862, 0.6543], ["Ga", "4d", 0, 0.1954, 0.3475]], "relaxed_in": "r²SCAN", "starting_structure": "a calculated one from the Open Quantum Materials Database"}, "ground_state": {"method": "r²SCAN", "program": "our DFT code", "energy_above_hull_meV_per_atom": 52, "magnetic_order": "none"}, "run_times": {"this_property": ["Our DFT code, r²SCAN single point with Bader charges (8 atoms, 720 k-points): 65 s on 4 vCPUs (AMD EPYC)."]}}